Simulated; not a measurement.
{"formula": "PbTiO3", "space_group": "P2_1/c", "property": "Bader charges", "method": {"name": "r²SCAN, with Bader's analysis of the density", "program": "our DFT code", "known_error": "In our tests on over 100 crystals, our DFT code's and VASP's mean charges of an element differed by 0.01 e in the median, and by about 0.3 e at most, in perchlorates, where our DFT code's match a calculation with all the electrons."}, "notes": ["Sites are numbered by element in the order of the structure's list, and are given only where an element's atoms differ by 0.05 e or more.", "A Bader charge is not an oxidation state: in a salt it's usually smaller, and in an alloy it also counts how the atoms share the space.", "Our own script averages the atoms' charges, and gives any maximum of the density on a bond between two like atoms of a non-metal or metalloid to those atoms.", "The values leave out spin–orbit coupling.", "The remaining notes are on the crystal's structure and ground state.", "The gap in r²SCAN is typically 20 to 30% too narrow, by our tests.", "With spin–orbit coupling a gap in r²SCAN is usually too narrow, so it needn't be nearer the real one than the gap without."], "caution": "The crystal's structure or ground state is in some doubt; see the notes after the results.", "values": {"mean_charges_e": {"Pb": 1.4, "Ti": 2.29, "O": -1.23}, "charges_of_unlike_sites_e": {"O1": -1.26, "O2": -1.23, "O3": -1.2}, "mean_basin_volumes_Å3": {"Pb": 21.9, "Ti": 7.9, "O": 15.9}}, "structure": {"cell": {"a": 7.56, "b": 6.72, "c": 6.777, "beta": 113.45}, "sites": [["Pb", "4e", 0.0996, 0.2441, 0.0085], ["Ti", "4e", 0.3326, 0.631, 0.9206], ["O", "4e", 0.0609, 0.5485, 0.8186], ["O", "4e", 0.2968, 0.7395, 0.6565], ["O", "4e", 0.388, 0.1417, 0.4399]], "relaxed_in": "r²SCAN", "starting_structure": "a calculated one from the Alexandria database"}, "ground_state": {"method": "r²SCAN", "program": "our DFT code", "energy_above_hull_meV_per_atom": 123, "magnetic_order": "none"}, "notes_on_the_results": {"notes": ["The remaining notes are on the crystal's structure and ground state.", "The crystal lies 123 meV per atom above another structure of this formula, a measured one (COD 2107521) in space group P4mm."]}, "run_times": {"this_property": ["Our DFT code, r²SCAN single point with Bader charges (20 atoms, 120 k-points): 10 s on 16 vCPUs (AMD EPYC)."]}}